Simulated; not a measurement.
{"formula": "V6WCr2", "space_group": "P-1", "property": "magnetic moments under pressure", "method": {"name": "r²SCAN, from cells of slightly less and more volume with the shape and atoms relaxed, at 0 K", "program": "dft", "known_error": "In our tests of r²SCAN on three strongly magnetic metals, the net moment's fall with pressure was within 12% of the measured one in two of them, but three times too small in YFe₂, and in 29 crystals whose d ln m/d ln V was 1 or more, another meta-GGA found no magnetic order in half, and typically differed by a factor of two in the rest."}, "notes": ["The values leave out spin–orbit coupling.", "The remaining notes are on the crystal's structure and ground state.", "r²SCAN puts the magnetic metals Cr, Fe and Co too low in energy beside many of their compounds, so one that has been made can seem unstable, most of all where that element is among its competing phases."], "caution": "The crystal's structure or ground state is in some doubt; see the notes after the results.", "values": {"log_moment_slope_with_log_volume": 8.28, "hydrostatic_bulk_modulus_GPa": 147}, "structure": {"cell": {"a": 2.594, "b": 6.535, "c": 7.258, "alpha": 79.74, "beta": 89.47, "gamma": 82.36}, "sites": [["V", "2i", 0.217, 0.3387, 0.1139], ["V", "2i", 0.3251, 0.0018, 0.6599], ["V", "2i", 0.4471, 0.6602, 0.229], ["W", "1a", 0, 0, 0], ["Cr", "2i", 0.1122, 0.6651, 0.5548]], "relaxed_in": "r²SCAN", "starting_structure": "a calculated one from the Alexandria database"}, "ground_state": {"method": "r²SCAN", "program": "dft", "energy_above_hull_meV_per_atom": 41, "magnetic_order": "antiferromagnetic"}, "notes_on_the_results": {"notes": ["With 2% less and more volume (steps of 0.02 in ln V), and the shape and atoms relaxed, in the same magnetic order, the pressure changes by +2.91 and −2.98 GPa, which is a bulk modulus of 147 GPa. Each 1% of volume changes a by −0.01%, b by 0.48% and c by 0.46%, and the angles too.", "The integral of the spin density's size, which is 0.73 μB per atom, changes by −18.39% when squeezed and by +14.74% when stretched, so d ln m/d ln V is 8.28.", "The remaining notes are on the crystal's structure and ground state.", "Only some starts reach its moments, and DFT often gives such a metal moments that the real one lacks, so this one's may not be real."]}, "run_times": {"this_property": ["r²SCAN relaxation in a fixed cell, 11 runs (18 atoms, 440 k-points, spin-polarised): from 1.9 min to 7.5 min (both of those: 4 steps) on 16 vCPUs, summing to 39 min."]}}